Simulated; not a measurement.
{"about": "The threshold displacement energy is the least kinetic energy that one atom of a crystal has to be given for a defect to be left behind. It decides which ions and electrons damage the crystal in plasma etching, ion implantation and electron microscopy, and it depends strongly on the direction of the kick.", "case": "Al, bonded to 6 F, in AlF3 (α-AlF₃ structure), kicked in one direction (random direction 1, along [0.53 0.47 −1 0.54], 12° from pointing at a bonded neighbour)", "series": ["Displacing Al, bonded to 6 F, in AlF3 (α-AlF₃ structure), as the kick's direction (indexed in hexagonal axes) changes", "Displacing an atom A, bonded to 6 X, in crystals AX3 of the α-AlF₃ structure, with the kick's direction fixed (random direction 1, along [0.53 0.47 −1 0.54], 12° from pointing at a bonded neighbour), as the crystal changes"], "method": "Born–Oppenheimer molecular dynamics in r²SCAN, in VASP (plane waves to 450 eV, the PAW files Al_GW, F_GW_new, the Γ point alone, no spin, and Gaussian smearing of 0.1 eV), in a cell of 176 atoms at the lattice constants of r²SCAN. One atom of the relaxed crystal is given the kick, and our own velocity Verlet integrator moves the atoms on VASP's forces. Friction on the half of the atoms that lie farthest from the kick stands in for the rest of the crystal. A trajectory ends once every atom is back on a site of its own element, though not necessarily its first one, or once the damage has stopped changing. What is left is then relaxed, and counts as damage if an atom is still out of place and the cell lies over 0.5 eV above the perfect one. The kick is raised in strides of 20%, or more while no atom gets far, and the first stride that leaves damage is halved. Where an atom first went over 1.8 bonds and came back, at under two thirds of the threshold, the kicks 9.5% on either side are tried too.", "limits": "The nuclei are classical and start at rest, with no thermal or zero-point motion, which would blur the threshold. The electrons stay in their lowest state without spin, so excited states and doping play no part. The cell as a whole is neutral, though a vacancy and an interstitial in it can take opposite charges. Damage counts as lasting if it's still there at the end, however small the barrier to its healing, so much of it may not survive at room temperature. A stronger kick doesn't always leave more damage, and a narrow window of damage can be missed between the kicks that were tried, or below them.", "tests_of_the_method": "The cell's size, the friction and the rules for ending a trajectory were tested without DFT, on 180 thresholds in eight classical models of Si, diamond, SiC, GaN, CdTe, quartz and MgO, against longer runs in cells of about 4,000 atoms with no friction, and with the damage relaxed in both. Of the thresholds for any damage, 60% were the same and 86% within 20%, but 8% differed by over a factor of 1.5, and those for a vacancy and an interstitial did about as well. In the same models a search in steps of 9.5% found a lower window of damage in a tenth of the cases, a median 30% lower. The PAW files' errors at short range are from two free atoms' energy in r²SCAN, in VASP at 400 eV, less that with all electrons, in PySCF. Of 24 relaxed vacancy–interstitial pairs that were drawn at random (in Al2O3, AlN, GaAs, Ge, MgO, Si3N4, SiC, SiGe, SiO2), and run for 0.5 ps at about 250 K, 24 lasted. ", "lab_check": "In crystals of this sort these thresholds haven't been checked against measurements. In oxides, the same method's least thresholds for O came out 60% and 72% under two measured ones.", "crystal_in_r²SCAN": {"name": "AlF3 (α-AlF₃ structure)", "axes_in_which_directions_are_indexed_Å": {"a": [4.844, 0.0, 0.0], "b": [-2.422, 4.195, 0.0], "c": [0.0, 0.0, 12.475]}, "volume_per_atom_Å³": 10.56, "masses_Da": {"Al": 26.98, "F": 19.0}, "shortest_distance_between_the_supercell's_images_Å": 12.9, "the_struck_atom's_bonds_Å": {"F": [1.8, 1.8, 1.8, 1.8, 1.8, 1.8]}, "the_struck_atom's_Bader_charge": 2.58, "mean_Bader_charges": {"Al": 2.58, "F": -0.86}}, "direction": {"name": "random direction 1, along [0.53 0.47 −1 0.54], 12° from pointing at a bonded neighbour", "unit_vector": [0.386, 0.625, 0.678], "atoms_near_its_line": [{"element": "F", "ahead_Å": 0.41, "aside_Å": 1.75}, {"element": "F", "ahead_Å": 1.75, "aside_Å": 0.41}, {"element": "Al", "ahead_Å": 3.16, "aside_Å": 1.47}, {"element": "F", "ahead_Å": 4.22, "aside_Å": 0.36}]}, "threshold_displacement_energy_in_r²SCAN": {"for_any_lasting_damage": {"eV": 64.5, "between_eV": [61.6, 67.5]}, "for_a_vacancy_and_an_interstitial": {"eV": 64.5, "between_eV": [61.6, 67.5]}, "about": "Each is the middle of the two kicks that it lies between. The second needs an empty site: one that is left over when as many sites as possible are each given an atom of their own, within 0.8 of their shortest bond, or 0.65 for an atom of another element that has a nearer site. In this open network, an atom with up to four neighbours also fills its first site while it keeps half of them, and has no bond to its own element. And a left-over site with up to four neighbours counts as empty only if the changes in all the atoms' coordination numbers, taken without sign and with 2 more for each bond between anions, add up to more than its own number of neighbours. Otherwise the network is taken to have only switched bonds. The second is usually sought up to three times the first, or 153 eV. The first also counts switched bonds and swapped atoms, if they cost over 0.5 eV. Either counts damage among any of the crystal's elements, and not only the struck one."}, "kicks_tried_in_r²SCAN": [{"kick_eV": 11.9, "outcome": "no damage: the crystal healed", "farthest_move_of_the_struck_atom_Å": 0.79, "most_kinetic_energy_of_another_atom_eV": 5.8, "fs": 91, "steps": 37, "drift_in_energy_as_percent_of_the_kick": 0.5}, {"kick_eV": 17.2, "outcome": "no damage: the crystal healed", "farthest_move_of_the_struck_atom_Å": 0.97, "most_kinetic_energy_of_another_atom_eV": 8.9, "fs": 116, "steps": 50, "drift_in_energy_as_percent_of_the_kick": 0.5}, {"kick_eV": 20.6, "outcome": "no damage: the crystal healed", "farthest_move_of_the_struck_atom_Å": 1.11, "most_kinetic_energy_of_another_atom_eV": 10.7, "fs": 120, "steps": 54, "drift_in_energy_as_percent_of_the_kick": 0.3}, {"kick_eV": 24.8, "outcome": "no damage: the crystal healed", "farthest_move_of_the_struck_atom_Å": 1.32, "most_kinetic_energy_of_another_atom_eV": 13.4, "fs": 139, "steps": 64, "drift_in_energy_as_percent_of_the_kick": 0.0}, {"kick_eV": 29.7, "outcome": "no damage: the crystal healed", "farthest_move_of_the_struck_atom_Å": 1.59, "most_kinetic_energy_of_another_atom_eV": 16.1, "fs": 229, "steps": 99, "drift_in_energy_as_percent_of_the_kick": 0.4}, {"kick_eV": 35.7, "outcome": "no damage: the crystal healed", "farthest_move_of_the_struck_atom_Å": 1.92, "most_kinetic_energy_of_another_atom_eV": 19.8, "fs": 185, "steps": 86, "drift_in_energy_as_percent_of_the_kick": 0.1}, {"kick_eV": 42.8, "outcome": "no damage: the crystal healed", "farthest_move_of_the_struck_atom_Å": 2.29, "most_kinetic_energy_of_another_atom_eV": 23.9, "fs": 238, "steps": 107, "drift_in_energy_as_percent_of_the_kick": 0.1}, {"kick_eV": 51.4, "outcome": "no damage: the crystal healed", "farthest_move_of_the_struck_atom_Å": 2.54, "most_kinetic_energy_of_another_atom_eV": 29.1, "fs": 271, "steps": 119, "drift_in_energy_as_percent_of_the_kick": 0.1}, {"kick_eV": 61.6, "outcome": "no damage: the crystal healed, after 2 F atoms had changed places", "farthest_move_of_the_struck_atom_Å": 3.42, "most_kinetic_energy_of_another_atom_eV": 34.8, "fs": 477, "steps": 184, "drift_in_energy_as_percent_of_the_kick": -0.1}, {"kick_eV": 67.5, "outcome": "damage (empty sites: 1 Al; atoms between sites or sharing one: 1 Al and 3 F; atoms that are shifted, but keep their neighbours: 2 F)", "farthest_move_of_the_struck_atom_Å": 3.45, "most_kinetic_energy_of_another_atom_eV": 38.2, "stored_energy_eV": 10.5, "fs": 428, "steps": 164, "drift_in_energy_as_percent_of_the_kick": -0.1}, {"kick_eV": 74.0, "outcome": "no damage: the crystal healed", "farthest_move_of_the_struck_atom_Å": 3.3, "most_kinetic_energy_of_another_atom_eV": 42.1, "fs": 380, "steps": 167, "drift_in_energy_as_percent_of_the_kick": -0.2}, {"kick_eV": 81.0, "outcome": "no damage: the crystal healed, after 2 F atoms had changed places", "farthest_move_of_the_struck_atom_Å": 3.43, "most_kinetic_energy_of_another_atom_eV": 46.0, "fs": 506, "steps": 194, "drift_in_energy_as_percent_of_the_kick": -0.4}, {"kick_eV": 88.7, "outcome": "no damage: the crystal healed", "farthest_move_of_the_struck_atom_Å": 3.57, "most_kinetic_energy_of_another_atom_eV": 50.1, "fs": 424, "steps": 174, "drift_in_energy_as_percent_of_the_kick": -0.6}, {"kick_eV": 106.0, "outcome": "no damage: the crystal healed as it was relaxed, after 9 F atoms had changed places", "farthest_move_of_the_struck_atom_Å": 3.73, "most_kinetic_energy_of_another_atom_eV": 59.7, "fs": 993, "steps": 324, "drift_in_energy_as_percent_of_the_kick": -0.6}, {"kick_eV": 117.0, "outcome": "no damage: the crystal healed, after 7 F atoms had changed places", "farthest_move_of_the_struck_atom_Å": 3.99, "most_kinetic_energy_of_another_atom_eV": 65.5, "fs": 862, "steps": 310, "drift_in_energy_as_percent_of_the_kick": -0.7}, {"kick_eV": 128.0, "outcome": "counted as a vacancy and an interstitial: a chain of replacements ran 16.1 Å, right across the periodic cell, and its last atom filled the image of its own vacancy, which in a large crystal wouldn't be there", "farthest_move_of_the_struck_atom_Å": 4.19, "most_kinetic_energy_of_another_atom_eV": 70.9, "fs": 1092, "steps": 364, "drift_in_energy_as_percent_of_the_kick": -0.5}], "course_of_the_weakest_damaging_kick_in_r²SCAN": {"kick_eV": 67.5, "columns": ["fs", "the struck atom's distance from its site, Å", "its kinetic energy, eV", "the cell's potential energy, eV"], "rows": [[3.59, 0.76, 48.67, 16.99], [5.23, 1.02, 23.5, 26.92], [7.1, 1.2, 13.81, 15.05], [10.55, 1.46, 11.65, 26.16], [16.08, 1.87, 9.25, 27.29], [24.71, 2.45, 4.02, 32.78], [36.18, 2.79, 3.31, 29.74], [54.91, 2.96, 0.83, 39.07], [82.48, 3.28, 0.38, 42.76], [120.56, 3.45, 0.84, 36.82], [180.6, 3.24, 0.35, 32.05], [272.75, 3.0, 0.46, 25.87], [404.91, 3.21, 0.42, 21.64]], "highest_potential_energy": {"eV": 43.37, "as_percent_of_the_kick": 64, "fs": 79.2, "the_struck_atom's_distance_from_its_site_Å": 3.26}, "most_kinetic_energy_of_another_atom": {"element": "F", "eV": 38.2, "fs": 7.7}, "closest_approaches_Å": {"Al–Al": 2.32, "Al–F": 1.02, "F–F": 1.39}, "error_of_the_PAW_files_for_two_free_atoms_that_close_as_percent_of_the_kick": {"Al–F": -2.7, "F–F": 0.1}}, "what_it_leaves_in_r²SCAN": {"kick_eV": 67.5, "the_struck_atom_ends": "between sites, 2.8 Å from its start", "empty_sites": [{"element": "Al", "from_the_struck_atom's_site_Å": 0.0}], "atoms_out_of_place": 6, "those_atoms": [{"atom": "the struck Al (number 0)", "moved_Å": 2.78, "nearest_site": "F", "from_that_site_Å": 1.73, "from_the_nearest_empty_site_or_its_periodic_image_Å": 2.78, "neighbours_Å": [["F", 1.72], ["F", 1.8], ["F", 1.81], ["F", 1.82], ["F", 1.85], ["F", 1.86]]}, {"atom": "another F (number 38)", "moved_Å": 2.13, "nearest_site": "F", "from_that_site_Å": 1.39, "from_the_nearest_empty_site_or_its_periodic_image_Å": 7.92, "neighbours_Å": [["Al", 1.66]]}, {"atom": "another F (number 108)", "moved_Å": 1.5, "nearest_site": "F", "from_that_site_Å": 1.11, "from_the_nearest_empty_site_or_its_periodic_image_Å": 2.65, "neighbours_Å": [["Al", 1.73], ["Al", 1.81]]}, {"atom": "another F (number 164)", "moved_Å": 0.99, "nearest_site": "F", "from_that_site_Å": 0.99, "from_the_nearest_empty_site_or_its_periodic_image_Å": 6.83, "neighbours_Å": [["Al", 1.72], ["Al", 1.87]], "note": "It keeps the neighbours that it started with."}, {"atom": "another F (number 59)", "moved_Å": 0.9, "nearest_site": "F", "from_that_site_Å": 0.9, "from_the_nearest_empty_site_or_its_periodic_image_Å": 4.36, "neighbours_Å": [["Al", 1.81], ["Al", 1.86]]}, {"atom": "another F (number 7)", "moved_Å": 0.83, "nearest_site": "F", "from_that_site_Å": 0.83, "from_the_nearest_empty_site_or_its_periodic_image_Å": 2.1, "neighbours_Å": [["Al", 1.74], ["Al", 1.82]], "note": "It keeps the neighbours that it started with."}], "atoms_that_took_a_like_atom's_site": 3, "stored_energy_eV": 10.5, "stored_as_percent_of_the_kick": 16}, "energies_by_method": {"about": "Single points in VASP, without spin, on the r²SCAN structures from the kick of 67.5 eV, each less the perfect cell's energy in the same method. They show how far the methods agree on the energies behind the threshold, and aren't thresholds themselves.", "potential_energy_of_its_highest_frame": {"r²SCAN": {"eV": 43.37}, "PBEsol": {"eV": 41.26, "percent_over_r²SCAN": -4.9}, "RPBE": {"eV": 42.7, "percent_over_r²SCAN": -1.5}, "HSE06": {"eV": 43.48, "percent_over_r²SCAN": 0.3}, "with_other_settings": {"r²SCAN on four k-points": {"eV": 43.37, "percent_over_r²SCAN": 0.0}}, "the_methods_agree_on_its_sign": true}, "energy_stored_in_the_relaxed_damage": {"r²SCAN": {"eV": 10.5}, "PBEsol": {"eV": 10.12, "percent_over_r²SCAN": -3.6}, "RPBE": {"eV": 10.5, "percent_over_r²SCAN": 0.0}, "HSE06": {"eV": 10.54, "percent_over_r²SCAN": 0.3}, "with_other_settings": {"r²SCAN on four k-points": {"eV": 10.51, "percent_over_r²SCAN": 0.0}}, "the_methods_agree_on_its_sign": true}, "spin": "In r²SCAN, a start from parallel moments on the atoms around the damage finds no lower state with spin."}, "projectiles_from_r²SCAN's_threshold_for_any_damage": {"about": "The least energy with which each could hand a free atom of this element 64.5 eV, in one head-on collision. These aren't a real ion's thresholds: it loses energy on its way in and pushes on several atoms at once, but in a compound can hand on more by way of another element's atom.", "ions_eV": {"H": 464.0, "He": 143.0, "B": 79.0, "F": 66.5, "Ar": 67.0, "As": 82.8, "Xe": 114.0}, "electron_keV": 524.0}, "structures": {"about": "Lengths are in Å, positions are Cartesian, and atoms are counted from 0.", "primitive_cell": {"symbols": ["Al", "Al", "F", "F", "F", "F", "F", "F"], "cell": [[2.422, 1.3984, 4.1584], [-2.422, 1.3984, 4.1584], [0.0, -2.7967, 4.1584]], "positions": [[0.0, 0.0, 6.2376], [0.0, 0.0, 0.0], [-0.4481, -1.3984, 5.198], [1.435, 0.3111, 5.198], [-0.987, 1.0872, 5.198], [0.4481, 1.3984, 7.2772], [-1.435, -0.3111, 7.2772], [0.987, -1.0872, 7.2772]]}, "struck_atom_of_the_primitive_cell": 0, "supercell_in_primitive_vectors": [[0, 3, -2], [-2, 0, 3], [2, 1, 0]], "struck_atom_of_the_supercell": {"number": 0, "starts_at": [-4.844, -2.797, 10.396]}, "supercell_after_the_kick_of_67.5_eV": {"symbols": ["Al", "Al", "F", "F", "F", "F", "F", "F", "Al", "Al", "F", "F", "F", "F", "F", "F", "Al", "Al", "F", "F", "F", "F", "F", "F", "Al", "Al", "F", "F", "F", "F", "F", "F", "Al", "Al", "F", "F", "F", "F", "F", "F", "Al", "Al", "F", "F", "F", "F", "F", "F", "Al", "Al", "F", "F", "F", "F", "F", "F", "Al", "Al", "F", "F", "F", "F", "F", "F", "Al", "Al", "F", "F", "F", "F", "F", "F", "Al", "Al", "F", "F", "F", "F", "F", "F", "Al", "Al", "F", "F", "F", "F", "F", "F", "Al", "Al", "F", "F", "F", "F", "F", "F", "Al", "Al", "F", "F", "F", "F", "F", "F", "Al", "Al", "F", "F", "F", "F", "F", "F", "Al", "Al", "F", "F", "F", "F", "F", "F", "Al", "Al", "F", "F", "F", "F", "F", "F", "Al", "Al", "F", "F", "F", "F", "F", "F", "Al", "Al", "F", "F", "F", "F", "F", "F", "Al", "Al", "F", "F", "F", "F", "F", "F", "Al", "Al", "F", "F", "F", "F", "F", "F", "Al", "Al", "F", "F", "F", "F", "F", "F", "Al", "Al", "F", "F", "F", "F", "F", "F"], "cell": [[-7.2661, 9.7886, 4.1584], [-4.8441, -11.1869, 4.1584], [2.422, 4.1951, 12.4751]], "positions": [[-2.48, -1.73, 11.4], [-4.87, -2.81, 4.13], [-5.31, -4.25, 9.34], [-4.09, -1.16, 11.52], [-5.64, -1.44, 9.2], [-1.72, -0.08, 11.07], [-6.3, -3.01, 11.6], [-3.23, -3.37, 11.62], [-4.94, -5.66, 14.63], [-4.88, -5.53, 8.37], [-5.36, -7.08, 13.58], [-3.46, -5.53, 13.59], [-5.8, -4.58, 13.55], [-4.47, -4.25, 15.67], [-6.36, -5.94, 15.63], [-3.91, -6.71, 15.67], [-7.23, -1.4, 14.51], [-7.12, -1.41, 8.4], [-7.75, -2.84, 13.63], [-5.83, -1.1, 13.47], [-8.22, -0.32, 13.49], [-6.78, 0.05, 15.53], [-8.66, -1.61, 15.58], [-6.27, -2.47, 15.61], [-9.69, 2.84, 14.56], [-9.67, 2.78, 8.4], [-10.06, 1.41, 13.54], [-8.21, 3.28, 13.6], [-10.64, 3.88, 13.51], [-9.29, 4.25, 15.67], [-11.15, 2.51, 15.57], [-8.67, 1.79, 15.6], [-9.65, 0.06, 18.6], [-9.66, 0.01, 12.48], [-10.1, -1.37, 17.57], [-8.22, 0.34, 17.6], [-10.63, 1.14, 17.56], [-9.29, 1.41, 19.71], [-9.98, -0.55, 21.54], [-8.67, -1.08, 19.58], [0.04, 0.0, 6.21], [0.01, 0.0, 0.02], [-0.44, -1.39, 5.19], [1.47, 0.33, 5.21], [-1.0, 1.05, 5.22], [0.44, 1.39, 7.27], [-1.36, -0.34, 7.36], [1.03, -1.09, 7.26], [-2.5, 1.43, 10.31], [-2.45, 1.38, 4.19], [-3.08, 0.17, 9.1], [-1.02, 1.66, 9.33], [-3.41, 2.6, 9.35], [-1.94, 2.71, 11.44], [-3.87, 1.2, 11.48], [0.86, 1.17, 11.12], [-2.54, -1.44, 14.65], [-2.63, -1.25, 8.11], [-2.98, -3.1, 13.93], [-1.7, -1.36, 13.05], [-3.61, -0.24, 13.75], [-1.94, -0.01, 15.53], [-3.86, -1.71, 15.75], [-1.29, -2.38, 15.53], [-2.44, -4.18, 18.77], [-2.47, -4.4, 12.79], [-2.83, -5.59, 17.7], [-1.04, -3.87, 17.66], [-3.45, -3.14, 17.72], [-1.98, -2.77, 19.77], [-3.88, -4.55, 19.78], [-1.42, -5.25, 19.79], [-4.8, 5.61, 10.33], [-4.88, 5.6, 4.13], [-5.31, 4.22, 9.31], [-3.37, 5.89, 9.34], [-5.83, 6.69, 9.33], [-4.34, 7.01, 11.39], [-6.23, 5.32, 11.42], [-3.87, 4.46, 11.41], [-4.84, 2.82, 14.57], [-4.84, 2.81, 8.29], [-5.41, 1.48, 13.51], [-3.43, 3.05, 13.49], [-5.79, 3.99, 13.55], [-4.28, 4.16, 15.63], [-6.26, 2.57, 15.62], [-3.89, 1.67, 15.56], [-4.83, 0.0, 18.73], [-4.89, 0.09, 12.53], [-5.35, -1.42, 17.71], [-3.41, 0.29, 17.63], [-5.8, 1.09, 17.64], [-4.37, 1.4, 19.73], [-6.28, -0.32, 19.73], [-3.86, -1.13, 19.69], [-4.84, -2.78, 22.85], [-4.89, -2.83, 16.71], [-5.32, -4.24, 21.86], [-3.43, -2.57, 21.79], [-5.89, -1.78, 21.8], [-4.41, -1.41, 23.88], [-6.28, -3.12, 23.88], [-3.88, -3.9, 23.91], [-6.81, 6.93, 14.67], [-7.26, 6.99, 8.28], [-7.56, 5.8, 13.51], [-5.71, 7.36, 13.46], [-9.69, 7.72, 13.78], [-6.48, 8.51, 15.54], [-8.29, 6.98, 15.54], [-6.19, 5.71, 15.68], [-7.18, 4.13, 18.81], [-7.22, 4.26, 12.48], [-7.67, 2.8, 17.7], [-5.74, 4.43, 17.74], [-8.16, 5.28, 17.69], [-6.81, 5.57, 19.8], [-8.72, 3.87, 19.73], [-6.26, 3.06, 19.84], [-7.2, 1.39, 22.87], [-7.22, 1.43, 16.6], [-7.61, 0.01, 21.8], [-5.74, 1.73, 21.89], [-8.23, 2.46, 21.8], [-6.84, 2.81, 23.91], [-8.71, 1.07, 23.87], [-6.32, 0.3, 23.95], [-0.01, 2.78, 14.54], [-0.03, 2.8, 8.29], [-0.41, 1.33, 13.39], [1.4, 3.19, 13.56], [-1.03, 3.83, 13.51], [0.38, 4.17, 15.62], [-1.46, 2.43, 15.52], [0.95, 1.7, 15.59], [-0.02, 0.02, 18.71], [0.72, 0.24, 12.58], [-0.46, -1.4, 17.72], [1.41, 0.36, 17.68], [-1.01, 1.1, 17.65], [0.38, 1.48, 19.76], [-1.42, -0.29, 19.75], [1.03, -0.97, 19.8], [-2.45, 6.96, 14.57], [-2.36, 7.05, 8.26], [-2.91, 5.54, 13.54], [-1.01, 7.25, 13.56], [-3.37, 8.07, 13.47], [-2.04, 8.35, 15.6], [-3.94, 6.67, 15.55], [-1.49, 5.87, 15.63], [-2.49, 4.2, 18.68], [-2.47, 4.14, 12.47], [-2.91, 2.83, 17.57], [-0.97, 4.45, 17.73], [-3.28, 5.37, 17.62], [-1.98, 5.55, 19.77], [-3.96, 3.96, 19.61], [-1.61, 2.98, 19.64], [-4.89, 8.32, 18.76], [-4.74, 8.45, 12.38], [-5.26, 6.87, 17.72], [-3.57, 8.71, 17.59], [-6.52, 8.85, 18.0], [-4.45, 9.76, 19.73], [-6.09, 7.98, 20.03], [-3.8, 7.27, 19.69], [-4.82, 5.58, 22.89], [-4.75, 5.51, 16.71], [-5.29, 4.24, 21.83], [-3.4, 5.96, 21.85], [-5.88, 6.66, 21.97], [-4.39, 7.02, 23.96], [-6.24, 5.29, 23.96], [-3.82, 4.52, 23.9]]}}, "notes_on_the_results": {"doubts": ["The damage at 67.5 eV lies in a narrow window, since the next stronger kick that was tried, 74.0 eV, left none."]}, "run_times": ["r²SCAN relaxation of the crystal's own cell in VASP (8 atoms): 369 s on 16 vCPUs (Intel Xeon).", "r²SCAN relaxation in VASP (176 atoms): 437 s on 32 vCPUs (Intel Xeon).", "a leg of a r²SCAN trajectory in VASP, 63 runs (176 atoms): 428 to 7,022 s each on 32 vCPUs (AMD EPYC, Intel Xeon).", "r²SCAN relaxation after a trajectory, in VASP, 3 runs (176 atoms): 397 to 4,437 s each on 32 vCPUs (AMD EPYC).", "single points in VASP (r²SCAN, PBEsol, RPBE), 3 runs (176 atoms): 215 to 318 s each on 32 vCPUs (AMD EPYC, Intel Xeon).", "single point in VASP (r²SCAN), 4 runs (176 atoms): 211 to 662 s each on 32 vCPUs (AMD EPYC, Intel Xeon).", "single points in VASP (r²SCAN, HSE06), 3 runs (176 atoms): 876 to 1,565 s each on 32 vCPUs (AMD EPYC, Intel Xeon).", "r²SCAN single point in VASP, with Bader's charges by critic2 (176 atoms): 209 s on 32 vCPUs (AMD EPYC)."]}